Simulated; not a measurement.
{"formula": "Ca3Zn9Al2", "space_group": "Immm", "property": "surface energy and work function", "of": {"face": "(0 1 1)", "termination": "half a plane of Zn, with Zn at 0.64 Å and CaZnAl at 1.48 Å beneath it as cut"}, "method": {"name": "r²SCAN on a slab", "program": "dft", "known_error": "In our r²SCAN tests, work functions were 0.2 eV too low on average and up to 0.7 (37 faces of 16 crystals), and five elements' mean surface energies within 21% of measurement; compounds' are untested."}, "notes": ["The surface stress is rough: in our test on one face of a metal, it went from 0.8 to 1.9 N/m with the mesh and the thickness.", "The cut leaves half of one plane on each side, and a face that ends in a whole plane can have very different values.", "The cut breaks 23.4 Ca–Zn (3.08 to 3.41 Å), 11.7 Zn–Zn (2.63 to 2.72 Å), 5.9 Ca–Al (3.19 Å) and 5.9 Zn–Al (2.79 Å) bonds per nm², for the two new faces together.", "The slab is bare and stoichiometric. A learned potential (PET-OMat) chose its cut and starting positions, from which r²SCAN relaxed it. A reconstruction may have been missed, and no other thickness was tried."], "structure": {"cell": {"a": 4.305, "b": 9.193, "c": 12.926}, "sites": [["Ca", "2a", 0, 0, 0], ["Ca", "4i", 0, 0, 0.2954], ["Zn", "2d", 0.5, 0, 0.5], ["Zn", "8l", 0, 0.2821, 0.1324], ["Zn", "8l", 0, 0.3587, 0.3355], ["Al", "4h", 0, 0.1935, 0.5]], "relaxed_in": "r²SCAN", "starting_structure": "a calculated one from the Alexandria database", "slab": {"atoms": 56, "thickness_A": 15.0, "surface_cell": {"a": 8.22, "b": 8.61, "gamma": 105.2}}}, "values": {"surface_energy_J_per_m2": 0.98, "work_function_eV": 3.77, "tensile_surface_stress_averaged_over_directions_N_per_m": 0.1, "outer_atoms_move_out_from_slab_middle_A": {"Zn": -0.43}}, "ground_state": {"method": "r²SCAN", "program": "dft", "energy_above_hull_meV_per_atom": 18, "magnetic_order": "none"}, "notes_on_the_results": {"notes": ["Another cut of this face gives 0.99 J/m², as the mean of its two sides."]}, "run_times": {"this_property": ["The learned potential PET-OMat, first guess at the structure, which DFT may not use (14 atoms): 8 s on 4 vCPUs (AMD EPYC).", "The learned potential PET-OMat, screening and relaxations of candidate slabs, 4 runs (at most 112 atoms): from 40 s (1 face) to 4.8 min (13 faces) on 16 vCPUs, summing to 7.8 min.", "r²SCAN relaxation in a fixed cell, 4 runs (cell with vacuum): from 36 s (70 atoms, 12 k-points, 5 steps) to 63 s (56 atoms, 25 k-points, 5 steps) on 16 vCPUs, summing to 3.0 min.", "r²SCAN single point, 8 runs: from 31 s (14 atoms, 819 k-points) to 65 s (28 atoms, 78 k-points, cell with vacuum) on 16 vCPUs, summing to 6.6 min.", "Together these used 4.7 vCPU-hours.", "These runs were for 4 cuts of its faces together."]}}